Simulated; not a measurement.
{"formula": "SrNi2Al9", "space_group": "P6/mmm", "property": "relaxed structure and formation energy", "method": {"name": "r²SCAN", "program": "dft", "known_error": "On alloys and other crystals with few anions or none in our tests, it missed measured formation enthalpies by 0.05 eV per atom and volumes by 1.5% on average."}, "notes": ["A learned potential took the relaxation's first steps, and DFT finished it. No distortion of lower symmetry was looked for, except any that an order of spins or orbitals brings, so the crystal may be unstable against one.", "The hull is built from a list of measured and predicted phases of these elements, in the same method. Most of those were relaxed by a learned potential and then loosely by DFT, which in a few left the potential's cell as it was.", "In our tests the cohesive energies of 22 transition metals missed by 0.4 eV per atom on average, and a compound carries its elements' errors in proportion.", "The states at the Fermi level are averaged over about 0.1 eV.", "A label such as Al1 counts that element's sites, in the structure's order.", "Our list of phases has no other structure of this formula, so none was compared."], "values": {"formation_energy_eV_per_atom": -0.384, "energy_above_hull_meV_per_atom": 0, "cohesive_energy_eV_per_atom": 4.0, "band_gap_eV": 0.0, "states_at_fermi_level_per_eV_per_atom": 0.3, "unenhanced_sommerfeld_coefficient_mJ_per_K2_per_mol_of_atoms": 0.71, "density_g_per_cm3": 3.54, "volume_Å3_per_atom": 17.5, "magnetic_order": "none", "dimensions_of_bonding": 3, "is_polar": false, "nearest_neighbours_Å": {"Ni–Al": 2.27, "Sr–Al": 3.5}, "neighbours": {"Sr": "12 Al at 3.50 Å and 2 Sr at 3.92 Å", "Ni": "9 Al (3 at 2.27 and 6 at 2.56 Å)", "Al1": "2 Ni at 2.27 Å (180° apart) and 8 Al at 2.82 Å", "Al2": "2 Ni at 2.56 Å (100° apart), 8 Al (4 at 2.82, 2 at 2.85 and 2 at 2.90 Å) and 2 Sr at 3.50 Å"}, "shortest_distances_of_other_pairs_Å": {"Ni–Ni": 3.92}, "lowest_mixture_of_other_formulas": [{"formula": "NiAl3", "space_group": "Pnma", "share_of_atoms": 0.444, "formation_energy_eV_per_atom": -0.412, "structure_is_from": "the Materials Project"}, {"formula": "SrAl4", "space_group": "I4/mmm", "share_of_atoms": 0.417, "formation_energy_eV_per_atom": -0.26, "structure_is_from": "the Materials Project"}, {"formula": "Ni2Al3", "space_group": "P-3m1", "share_of_atoms": 0.139, "formation_energy_eV_per_atom": -0.64, "structure_is_from": "the Materials Project"}], "energy_above_that_mixture_meV_per_atom": -4}, "structure": {"cell": {"a": 7.869, "c": 3.915}, "sites": [["Sr", "1a", 0, 0, 0], ["Ni", "2c", "1/3", "2/3", 0], ["Al", "3f", 0.5, 0, 0], ["Al", "6m", 0.2128, 0.4256, 0.5]], "relaxed_in": "r²SCAN", "before_relaxation": {"source": "a calculated one from the Materials Project", "space_group": "P6/mmm", "cell": {"a": 7.964, "c": 3.955}, "sites": [["Sr", "1a", 0, 0, 0], ["Ni", "2c", "1/3", "2/3", 0], ["Al", "3f", 0.5, 0, 0], ["Al", "6m", 0.2128, 0.4256, 0.5]]}}, "notes_on_the_results": {"notes": ["The formation energy is relative to fcc Sr (ferromagnetic in r²SCAN, unlike the real metal; the moments lower it by about 8 meV per atom), ferromagnetic fcc Ni and fcc Al.", "The relaxed crystal is itself among the listed phases, one from the Materials Project, and the Materials Project or the COD lists a sample in its space group.", "No lower state came from starting with parallel or opposed spins."]}, "run_times": {"relaxation_and_ground_state": ["r²SCAN single point, 9 runs (12 atoms): from 5 s (250 k-points, light settings) to 44 s (225 k-points, spin-polarised, light settings) on 4 vCPUs, summing to 2.8 min.", "r²SCAN single point, 3 runs (24 atoms, spin-polarised, light settings): from 11 s to 29 s (both of those: 5×5×5 k-mesh) on 16 vCPUs, summing to 53 s.", "r²SCAN relaxation (12 atoms, 250 k-points, 4 steps): 16 s on 16 vCPUs (Intel Xeon).", "r²SCAN single point with band energies (12 atoms, 250 k-points, bands at 128 k-points): 7 s on 16 vCPUs (Intel Xeon).", "Together these used 31 vCPU-minutes."]}}